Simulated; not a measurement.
{"formula": "Sr2ZnNpO6", "space_group": "C2/m", "property": "effective masses", "method": {"name": "r²SCAN without spin–orbit coupling or phonons, as the bare bands' conductivity masses, averaged over each edge's carriers at 300 K", "program": "The DFT code and BoltzTraP2 26.3.1"}, "notes": ["A carrier's mass is the harmonic mean over directions.", "The distance to the next band is the least at one k-point, among the states within 0.1 eV of the edge.", "The masses are averaged over magnetic domains.", "The moments are held in their order, which a real crystal may have lost at 300 K. Another order, even of nearly the same energy, can halve or double a heavy mass.", "Values are capped at 50 mₑ. A heavier mass is only rough, and the interpolation's noise can make it far too light.", "In reality an actinide's 5f bands are much changed by spin–orbit coupling and by correlation, which are left out, so the figures for any edge that is made of them are only a rough guide.", "The remaining notes are on the crystal's structure and ground state.", "A partly filled 5f shell has several states in r²SCAN, and a calculation can end in one that is up to 0.1 eV per atom above the lowest, with another gap and another ranking of the magnetic orders.", "The ground state's moments on neptunium are the spins alone, without the orbital moments that spin–orbit coupling brings. The real moments on neptunium, and their order, may be quite different, or they may vanish.", "r²SCAN puts the filled 5f levels of neptunium too high and the empty ones too low, so the real gap may be much wider than r²SCAN's, as it was by 1.5 to 2 eV in our tests of three dioxides.", "With spin–orbit coupling a gap in r²SCAN is usually too narrow, so it needn't be nearer the real one than the gap without.", "r²SCAN can choose the wrong magnetic order, or give one to a crystal that really has none."], "caution": "Some of these results are doubtful; see the notes after them.", "structure": {"cell": {"a": 9.985, "b": 5.751, "c": 5.824, "beta": 125.28}, "sites": [["Sr", "4i", 0.2522, 0, 0.7621], ["Zn", "2a", 0, 0, 0], ["Np", "2d", 0, 0.5, 0.5], ["O", "4i", 0.2546, 0, 0.333], ["O", "8j", 0.0426, 0.2511, 0.7902]], "relaxed_in": "r²SCAN", "starting_structure": "a calculated one from the Alexandria database"}, "values": {"electron_mass_mₑ": 20, "electron_masses_by_direction_mₑ": {"at 5° from [10−1]": 14, "at 25° from the normal to the ab plane": 23, "along b": 27}, "electron_density_of_states_mass_mₑ": 14, "effective_density_of_conduction_states_at_300_K_per_cm3": 1.4e+21, "distance_to_the_next_conduction_band_of_its_spin_eV": 0.0, "hole_mass_mₑ": "over 50", "hole_masses_by_direction_mₑ": {"at 4° from a": "over 50", "along b": "over 50", "at 4° from the normal to the ab plane": "over 50"}, "hole_density_of_states_mass_mₑ": 38, "effective_density_of_valence_states_at_300_K_per_cm3": 5.9e+21, "distance_to_the_next_valence_band_of_its_spin_eV": 0.18}, "ground_state": {"method": "r²SCAN", "program": "dft", "energy_above_hull_meV_per_atom": 26, "magnetic_order": "antiferromagnetic"}, "notes_on_the_results": {"notes": ["Holes: 1400 mₑ at 4° from a, 2400 along b and 5100 at 4° from the normal to the ab plane, with a harmonic mean of 2300. Their density-of-states mass, with all bands and valleys, is 38.3 mₑ. At the edge's own wavevector, the next band of its spin lies 0.18 eV lower. Among the states within 0.1 eV of the edge, that vertical distance is no smaller.", "The magnetic cell is twice as large as the crystal's primitive cell. That folds the bands, so the next band can be the same one, brought from another wavevector."], "on_the_method": {"known_error": "We have no test on magnets or on bands as narrow as its electrons' and holes', whose masses depend strongly on the functional, and whose real carriers often hop as small polarons."}}, "run_times": {"this_property": ["r²SCAN single point with band energies, 6 runs (20 atoms, 192 k-points, spin-polarised): from 1.9 min (bands at 7 k-points) to 4.8 min (bands at 320 k-points) on 16 vCPUs (Intel Xeon), summing to 18 min.", "BoltzTraP2, band interpolation and Boltzmann transport (20 atoms, 26 bands, 366 irreducible k-points): 10 s on 4 vCPUs (AMD EPYC).", "Together these used 4.9 vCPU-hours."]}}